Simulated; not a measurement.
{"formula": "La8Al", "space_group": "I4/mmm", "property": "relaxed structure and formation energy", "method": {"name": "r²SCAN", "program": "dft", "known_error": "On alloys and other crystals with few anions or none in our tests, it missed measured formation enthalpies by 0.05 eV per atom and volumes by 1.5% on average. Its competing phases and elements may have used any of our builds. Put on one zero, their energies agreed within 0.13 meV per atom in nine of ten, but about one magnetic run in fifty ended in another state."}, "notes": ["DFT took every step of the relaxation. No distortion of lower symmetry was looked for, except any that an order of spins or orbitals brings, so the crystal may be unstable against one.", "The hull is built from a list of measured and predicted phases of these elements, in the same method. Most of those were relaxed by a learned potential and then loosely by DFT, which in a few left the potential's cell as it was.", "The states at the Fermi level are averaged over about 0.1 eV.", "A label such as La1 counts that element's sites, in the structure's order.", "The formation energy is relative to double hcp La and fcc Al.", "Our list of phases has no other structure of this formula, so none was compared."], "caution": "Some of these results are doubtful; see the notes after them.", "structure": {"cell": {"a": 11.047, "c": 5.029}, "sites": [["La", "8h", 0.3351, 0.3351, 0], ["La", "8i", 0.3088, 0, 0], ["Al", "2a", 0, 0, 0]], "relaxed_in": "r²SCAN", "before_relaxation": {"source": "a calculated one from the Alexandria database", "space_group": "I4/mmm", "cell": {"a": 10.963, "c": 5.078}, "sites": [["La", "8h", 0.3381, 0.3381, 0], ["La", "8i", 0.3153, 0, 0], ["Al", "2a", 0, 0, 0]]}}, "values": {"formation_energy_eV_per_atom": -0.049, "energy_above_hull_meV_per_atom": 66, "cohesive_energy_eV_per_atom": 3.94, "band_gap_eV": 0.0, "states_at_fermi_level_per_eV_per_atom": 1.27, "unenhanced_sommerfeld_coefficient_mJ_per_K2_per_mol_of_atoms": 2.99, "density_g_per_cm3": 6.16, "volume_Å3_per_atom": 34.1, "magnetic_order": "none", "dimensions_of_bonding": 3, "is_polar": false, "nearest_neighbours_Å": {"La–Al": 3.41, "La–La": 3.49}, "neighbours": {"La1": "10 La at 3.49 to 3.71 Å and 2 Al at 3.60 Å [cuboctahedron]", "La2": "1 Al at 3.41 Å and 11 La at 3.49 to 4.23 Å", "Al": "12 La (4 at 3.41 and 8 at 3.60 Å) [cuboctahedron]"}, "lowest_mixture_of_other_formulas": [{"formula": "La", "share_of_atoms": 0.556}, {"formula": "La3Al", "space_group": "P6_3/mmc", "share_of_atoms": 0.444, "formation_energy_eV_per_atom": -0.259, "structure_is_from": "the Materials Project"}], "energy_above_that_mixture_meV_per_atom": 66}, "notes_on_the_results": {"notes": ["Started from a learned potential's guess instead, DFT relaxes the crystal into another form, which isn't clearly lower.", "No lower state came from starting with parallel or opposed spins."]}, "run_times": {"relaxation_and_ground_state": ["The learned potential PET-MAD, first guess at the structure, which DFT may not use (9 atoms): 13 s on 4 vCPUs (AMD EPYC).", "r²SCAN single point, 14 runs (9 atoms): from 11 s (160 k-points, light settings) to 47 s (160 k-points, spin-polarised, light settings) on 4 vCPUs (AMD EPYC), summing to 6.7 min.", "r²SCAN single point, 17 runs (spin-polarised): from 12 s (18 atoms, 80 k-points, light settings) to 61 s (9 atoms, 160 k-points, light settings) on 16 vCPUs (AMD EPYC), summing to 6.9 min.", "r²SCAN relaxation, 5 runs (9 atoms): from 12 s (160 k-points, 5 steps) to 1.7 min (160 k-points, spin-polarised, 15 steps) on 16 vCPUs (AMD EPYC), summing to 4.8 min.", "r²SCAN relaxation (9 atoms, 48 k-points, 5 steps): 17 s on 4 vCPUs (AMD EPYC).", "r²SCAN single point with band energies (9 atoms, 160 k-points, bands at 82 k-points): 16 s on 16 vCPUs (AMD EPYC).", "Together these used 3.7 vCPU-hours."]}}